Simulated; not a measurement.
{"formula": "CaZn11Ge", "space_group": "C2/m", "property": "orbital make-up of the electronic states", "method": {"name": "r²SCAN, with Löwdin's projections of the states", "program": "our DFT code", "known_error": "In our tests on 61 crystals, our DFT code and VASP agreed within 0.05 eV on a centre and 1 point on a share nine times in ten, but another choice of orbitals often changes a share by 10 to 60% of itself, and typically moves a centre by 0.1 eV, or by 0.3 for an early metal's d and 0.7 for a metal's p."}, "notes": ["Our DFT code projects the states on free atoms' orbitals, made orthogonal by Löwdin's method, and our own script averages over energy, so counts and shares are approximate.", "A shell's centre is the mean energy of the middle 80% of its filled states, over all its element's atoms, and its marks are the means around their 10% and 90% points. Its count includes its share of the bonds, so a formally empty shell has one too.", "In our tests against measurement (in arXiv:1505.05245 and arXiv:2007.11150), r²SCAN put the d states of Zn and Cd 1.6 to 3.2 eV too high.", "Energies are from the Fermi level, and states are counted down to −17 eV. A shell may have gaps between its marks, so its centre is a mean and needn't be a level. Weight in a distant band can pull a mark far out, and the centre too.", "Densities of states are of both spins, and are converged to about 5%, except beside narrow peaks and in dips. Those at the Fermi level are averaged over about 0.1 eV, so beside a steep edge they take in its tail.", "The empty d shell of Ca is projected on for the shares, and not for the counts.", "The d shell of Ca is wide enough to take in part of the neighbours' states, so its weight at the Fermi level can be too high."], "caution": "Some of these results are doubtful; see the notes after them.", "structure": {"cell": {"a": 5.287, "b": 12.499, "c": 6.754, "beta": 113.06}, "sites": [["Ca", "2a", 0, 0, 0], ["Zn", "2d", 0, 0.5, 0.5], ["Zn", "4e", 0.25, 0.25, 0], ["Zn", "8j", 0.1003, 0.3891, 0.2165], ["Zn", "8j", 0.205, 0.1809, 0.3546], ["Ge", "2c", 0, 0, 0.5]], "relaxed_in": "r²SCAN", "starting_structure": "a calculated one from the Alexandria database"}, "values": {"filled_shells": {"Zn 3d": {"electrons_per_atom": 10.0, "centre_eV": -7.9, "lower_mark_eV": -8.6, "upper_mark_eV": -7.3}, "Ge 4s": {"electrons_per_atom": 1.8, "centre_eV": -9.03, "lower_mark_eV": -11.4, "upper_mark_eV": -3.0}, "Ge 4p": {"electrons_per_atom": 4.0, "centre_eV": -4.02, "lower_mark_eV": -8.2, "upper_mark_eV": -1.1}}, "states_at_the_fermi_level_per_eV_per_atom": 0.24, "mean_states_per_eV_per_atom_in_ranges_from_the_fermi_level": {"−1.5 to 0 eV": 0.28, "−0.3 to 0 eV": 0.22, "0 to 0.3 eV": 0.26, "0 to 1.5 eV": 0.26}, "shares_at_the_fermi_level_percent": {"Ca 3d": 13, "Ge 4p": 9, "Zn 3d": 2, "Ge 4s": 2, "the rest": 74}, "states_at_the_fermi_level_per_eV_per_atom_of_its_element": {"Ca 3d": 0.4, "Zn 3d": 0.007, "Ge 4s": 0.056, "Ge 4p": 0.29}}, "ground_state": {"method": "r²SCAN", "program": "our DFT code", "energy_above_hull_meV_per_atom": 102, "magnetic_order": "none"}, "notes_on_the_results": {"notes": ["Within 1.5 eV of the Fermi level the density of states, per eV and atom and averaged over about 0.1 eV, is highest (0.35) at −0.95 eV. Within 1.5 eV of the Fermi level it is lowest (0.21) at −0.15 eV.", "The rest of the states lies in shells that aren't named, such as most elements' outer s, or in no orbital, as between the atoms. At the Fermi level it is so large that the named shells are a poor description. Most metals' empty p shells aren't projected on, so their neighbours' counts and shares take in part of that weight."]}, "run_times": {"this_property": ["Our DFT code, r²SCAN single point with density of states, 2 runs (13 atoms, 384 k-points, 2,475-point k-mesh for the density of states): 1.8 to 2.0 min each on 16 vCPUs (Intel Xeon).", "Of these, the runs added for the analysis of the shells (methods run: r²SCAN) used 29 vCPU-minutes.", "Of these, the runs added for the analysis of the Fermi level (methods run: r²SCAN) used 32 vCPU-minutes.", "A calculation may also rest on runs that weren't added for it."]}}